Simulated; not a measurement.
{"formula": "CsRb2CrH6", "space_group": "Fm-3m", "property": "magnetocrystalline anisotropy and orbital moments", "method": {"name": "r²SCAN with spin–orbit coupling, in the projected form, by second variation", "program": "dft", "known_error": "On insulators with first-row d³ or high-spin d⁵ ions in our tests, it missed the measured anisotropy by up to 0.35 meV per magnetic atom. On eight of those in the DFT code, second variation missed by up to 0.13 meV, which was half of that crystal's measured value, and gave the wrong sign for one with a tiny anisotropy. r²SCAN has no unique form for spins that can tilt. On 60 random magnets with small cells, in the DFT code but with older PAW data and coarser k-meshes, the spin–orbit part in its multicollinear form, which we trust less, differed from the projected form's by a median of 21%, and had the other sign for 6. In the projected form, second variation came within 10% of self-consistent runs for 56 of the 58 of those that had both."}, "notes": ["In the calculated order, spins are opposed in half of the Cr–Cr pairs at 6.40 Å and in all at 9.05 Å. The real crystal's pattern can be another.", "The anisotropy is for 0 K, and includes the dipolar energy. We haven't tested the orbital moments against measurements.", "The remaining notes are on the crystal's structure and ground state.", "r²SCAN can choose the wrong magnetic order, or give one to a crystal that really has none."], "caution": "The crystal's structure or ground state is in some doubt; see the notes after the results.", "structure": {"cell": {"a": 9.052}, "sites": [["Cs", "4a", 0, 0, 0], ["Rb", "8c", 0.25, 0.25, 0.25], ["Cr", "4b", 0.5, 0.5, 0.5], ["H", "24e", 0.3081, 0, 0]], "relaxed_in": "r²SCAN", "starting_structure": "a calculated one from the Alexandria database"}, "values": {"anisotropy_constant_MJ_per_m3": 0.0, "anisotropy_energy_meV_per_magnetic_atom": 0.0, "hard_axis": "[1 −1 −1]", "direction_is_clear_of_the_known_error": false, "orbital_moments_μB": {"spins along [1 2 −1]": {"Cr": -0.016}, "spins along [101]": {"Cr": -0.016}}}, "ground_state": {"method": "r²SCAN", "program": "dft", "energy_above_hull_meV_per_atom": 35, "magnetic_order": "antiferromagnetic"}, "notes_on_the_results": {"notes": ["Spin–orbit coupling is added to the collinear state by second variation. In r²SCAN the spin moments within atomic spheres are Cr ±2.11 μB. Without spin–orbit coupling, and on a rough k-mesh, the gap is about 2.9 eV.", "The easiest direction comes out as [1 2 −1]. Spins along [101] cost 0.0000 meV per magnetic atom more, and along [1 −1 −1], the hardest, 0.0157. The barrier between the first two is K = 0.0000 MJ/m³. K is less than semilocal functionals usually miss by in an insulator, so which direction is easier isn't settled. The order has less symmetry than the crystal, and these directions are for one of its domains.", "In meV per magnetic atom, the energy along [101] less that along [1 2 −1] is made of +0.0000 from spin–orbit coupling in second variation and +0.0000 from the dipolar fields between the atoms (without a sample's shape). Half the change in each element's spin–orbit energy is Cs +0.0000, Rb +0.0000, Cr +0.0000, H +0.0000. That splits what two elements cause together equally between them, and would add up to the first part if second order were exact.", "Orbital moments are means over a site's atoms, projected on orthogonalised (Löwdin) atomic orbitals, in second variation, and positive where parallel to the atom's spin.", "The dipolar part is summed over the spin density of the run without spin–orbit coupling. It leaves out each atom's field on itself, taking an atom to be all the points that lie nearest to it.", "In its projected form, r²SCAN sees the spin density only along the direction that is being tested, so a tilt of the spins away from that direction has no exchange field.", "The finest k-mesh has 96 points, with a smearing of 0.05 eV. The directions are compared by their free energies at that smearing. The PAW data and the cutoff, of 561 eV, are the defaults of the DFT code.", "The remaining notes are on the crystal's structure and ground state.", "The crystal's relaxation began in space group Pmmn with 20 atoms in the primitive cell, and ended within 0.03 Å of the higher symmetry of space group Fm-3m.", "Without a U, the gap in r²SCAN of a compound with moments on an open d shell can be several times too narrow."]}, "run_times": {"this_property": ["r²SCAN single point (40 atoms, 12 k-points, spin-polarised): 34 s on 8 vCPUs (Intel Xeon).", "NumPy and SciPy, dipolar sum over the spin density: 46 s on 8 vCPUs (Intel Xeon).", "r²SCAN single point with force-theorem magnetic anisotropy, continued from the converged state, 2 runs (40 atoms, 12 k-points, spin-polarised): 1.8 min and 5.2 min (96-point k-mesh for the non-self-consistent bands) on 8 vCPUs (Intel Xeon).", "Together these used 67 vCPU-minutes."]}}